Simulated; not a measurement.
{"formula": "Ga2S3", "space_group": "Cc", "property": "relaxed structure and ground state", "method": {"name": "RPBE", "program": "dft", "in_general": "The crystal is relaxed with density functional theory in a plane-wave PAW code, using RPBE, a GGA functional, with spin. DFT starts from a learned potential's guess (PET-MAD or PET-OMat) where that lies near the starting structure, and from the starting structure too where the guess goes far. A few collinear magnetic orders are tried wherever a moment survives, and the relaxation keeps the starting symmetry unless such an order lowers it. All this is at 0 K, for perfectly ordered crystals, without zero-point energy, spin–orbit coupling, a Hubbard U or long-range dispersion forces."}, "values": {"volume_Å3_per_atom": 24.25, "density_g_per_cm3": 3.23, "formation_energy_eV_per_atom": -0.632, "band_gap_eV": 1.66, "least_direct_gap_eV": 1.66, "magnetic_order": "none"}, "structure": {"cell": {"a": 11.729, "b": 6.69, "c": 7.22, "beta": 121.12}, "sites": [["Ga", "4a", 0, 0.0624, 0], ["Ga", "4a", 0.1599, 0.4014, 0.4885], ["S", "4a", 0.0374, 0.4055, 0.1064], ["S", "4a", 0.1952, 0.0973, 0.638], ["S", "4a", 0.3637, 0.4243, 0.1188]], "relaxed_in": "RPBE", "starting_structure": "a measured one from the Crystallography Open Database", "before_relaxation": {"space_group": "Cc", "cell": {"a": 11.107, "b": 6.395, "c": 7.021, "beta": 121.17}, "sites": [["Ga", "4a", 0, 0.0679, 0], ["Ga", "4a", 0.1581, 0.4023, 0.4905], ["S", "4a", 0.0262, 0.416, 0.1072], ["S", "4a", 0.2053, 0.0861, 0.6318], ["S", "4a", 0.3625, 0.4075, 0.1157]]}}, "measured": ["Measured at 294 K: a = 11.107 Å, b = 6.395 Å, c = 7.021 Å and β = 121.17° (Zeitschrift für Kristallographie - New Crystal Structures 216, 327, 2001; COD 8101056). The relaxed volume is 13.7% larger. In the measured cell, the relaxed fractional coordinates put every atom within 0.16 Å of its measured place."], "notes_on_the_results": {"notes": ["Relaxed Ga₂S₃: space group Cc, 10 atoms in the primitive cell, 24.25 Å³ per atom, 3.23 g/cm³", "Neighbours: Ga1 has 4 S (1 at 2.24, 2 at 2.36 and 1 at 2.39 Å) [GaS₄ tetrahedron, angles 104 to 117°]. Ga2 has 4 S at 2.24 to 2.39 Å [GaS₄ tetrahedron, angles 105 to 115°]. S1 has 3 Ga (1 at 2.36 and 2 at 2.39 Å). S2 has 2 Ga at 2.24 Å (109° apart). S3 has 3 Ga (2 at 2.36 and 1 at 2.37 Å). The shortest Ga–Ga distance is 3.65 Å.", "Formation energy: −0.632 eV per atom, from α-Ga (space group Cmce) and orthorhombic S₈ (space group Fddd).", "Magnetism: no moments survive from a start with parallel spins.", "Band gap (RPBE): 1.66 eV, direct, at Γ. The valence bands are as high at a point near k = (0, 0.23, 0), to within 0.01 eV. Here k is in the reciprocal axes of the conventional cell."]}, "run_times": {"this_calculation": ["RPBE single point, 2 runs (10 atoms): 20 s (48 k-points, spin-polarised) and 38 s (180 k-points) on 4 vCPUs (Intel Xeon).", "RPBE relaxation (10 atoms, 48 k-points, 7 steps): 30 s on 4 vCPUs (Intel Xeon).", "RPBE single point with band energies, 3 runs (10 atoms, 48 k-points): from 7 s (bands at 15 k-points) to 31 s (bands at 68 k-points) on 4 vCPUs (Intel Xeon), summing to 54 s.", "Together these used 9.5 vCPU-minutes."]}}